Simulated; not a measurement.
{"formula": "PbB4O7", "space_group": "Pmn2_1", "property": "point defect", "of": {"defect": "Tl on Pb's site"}, "method": {"name": "r²SCAN supercell at one k-point, searched from several starting structures in PBEsol, corrected for its size, and set against HSE06's band edges", "program": "VASP 6.6.1, with our DFT code for the band edges and the permittivity, and pydefect 0.10.1 for the correction", "known_error": "Twenty-four acceptors' levels were 0.26 eV from measured ones on average, and mostly too deep; formation energies were 0.5 eV off for Schottky and Frenkel pairs, nearly all in halides, and a like calculation of neutral oxygen vacancies was 0.8 eV off."}, "notes": ["Charges from +1 to −1 were calculated, in a supercell of 120 atoms whose images lie 9.6 Å apart. There, at one mean-value k-point, away from Γ, VASP relaxed nine defect structures with PBEsol, and then, with r²SCAN, the best at each charge that the defect held. A relaxation stops, often at its first step in the second functional, once it is predicted to gain under 4 meV more in the first or 8 meV in the second, and that gain is counted. One that runs out of steps may have up to 50 meV left. The size correction (after Kumagai and Oba) uses a static permittivity of 12 to 22 by axis.", "Spin–orbit coupling is left out, and could move a level in the 6p shell of Tl by half an eV or more, though hardly one in its 6s shell.", "Only the nearest neighbours are listed, so longer bonds may be left out. In such a compound of Pb, HSE06's gap may be too wide as well as too narrow, and the levels' depths err with it. The edges' error also passes into the formation energies of charged states, and of those with a shallow or localised carrier.", "The remaining notes are on the crystal's structure and ground state.", "The gap in r²SCAN is typically 20 to 30% too narrow, by our tests.", "With spin–orbit coupling a gap in r²SCAN is usually too narrow, so it needn't be nearer the real one than the gap without."], "values": {"host_band_gap_eV": 5.63, "stable_charges": [1, 0, -1], "transition_levels": [{"charges": "+1/0", "above_valence_band_eV": 1.09, "below_conduction_band_eV": 4.54}, {"charges": "0/-1", "above_valence_band_eV": 1.67, "below_conduction_band_eV": 3.95}], "formation_energy_with_fermi_level_at_valence_band_top_eV": {"+1": 0.03, "0": 1.12, "-1": 2.79}, "formation_energy_with_fermi_level_in_mid_gap_eV": -0.02, "growth_for_these_energies": {"favours_the_defect": "most", "chemical_potentials_from_elements_at_0_K_eV": {"Tl": -1.2, "Pb": -2.25}, "in_equilibrium_with": ["O₂ gas at 1000 K and 1 bar", "solid TlB₅O₈", "solid TlB₃O₅ from the Materials Project"]}, "unpaired_electrons": {"+1": 0, "0": 1, "-1": 0}, "capture_of_a_carrier": {"charge_before": 0, "captures": "electron", "zero_phonon_line_eV": 3.95, "relaxation_energy_eV": 0.94, "mean_phonon_energy_meV": 86, "huang_rhys_factor": 11.0, "classical_barrier_to_nonradiative_capture_eV": 2.4, "emission_peak_if_radiative_eV": 3.01, "emission_width_at_300_K_eV": 0.7}}, "structure": {"cell": {"a": 10.858, "b": 4.46, "c": 4.249}, "sites": [["Pb", "2a", 0, 0.1962, 0], ["B", "4b", 0.1221, 0.6741, 0.4926], ["B", "4b", 0.2485, 0.8233, 0.9653], ["O", "2a", 0, 0.7641, 0.3852], ["O", "4b", 0.1367, 0.7304, 0.8245], ["O", "4b", 0.1446, 0.3609, 0.419], ["O", "4b", 0.2194, 0.872, 0.3197]], "relaxed_in": "r²SCAN", "starting_structure": "a measured one from the Crystallography Open Database"}, "ground_state": {"method": "r²SCAN", "program": "our DFT code", "energy_above_hull_meV_per_atom": 0, "magnetic_order": "none"}, "notes_on_the_results": {"notes": ["Aligned by the mean electrostatic potential, HSE06's valence-band top lies 0.65 eV below r²SCAN's, and its conduction-band bottom 0.17 eV above r²SCAN's, whose gap is 4.80 eV with the supercell's settings. These values leave out spin–orbit coupling, which narrows the ground state's gap by 0.58 eV. Unless it is said below, a deep level stays put while those edges move, so its depth changes by that edge's shift.", "At a charge of −1, it has 15 O at 2.61 to 3.18 Å, where Pb had 15 O at 2.48 to 3.25 Å. At a charge of 0, with one unpaired electron and 45% of the atoms' spin on one Tl, it has 10 O at 2.47 to 3.07 Å, where Pb had 10 O at 2.48 to 3.02 Å. At a charge of +1, it has 10 O at 2.32 to 3.15 Å, where Pb had 10 O at 2.48 to 3.02 Å.", "At a charge of 0 the defect can capture an electron from the conduction-band bottom, which frees 3.95 eV. The atoms then move, by 3.0 amu^½ Å in mass-weighted distance, and give 0.94 eV to phonons, so the emission peaks at 3.01 eV. Of that relaxation, 0.39 eV is the correction for the cell's size, mostly for the ions' polarisation beyond it. The motion and its forces are only those within the cell. By the forces that set off that motion, the phonons' mean energy is 86 meV, and so the Huang–Rhys factor is 11. That makes the band 0.67 eV wide at half its height in the cold, and 0.70 eV at 300 K. The two states' parabolas cross 2.4 eV up, which is the classical barrier to capture without light. Any error in HSE06's gap passes into these energies. Stiff modes rule the phonons' mean energy, so the Huang–Rhys factor is a lower bound. In our tests in GaN, this method's emission peaks were 0.15 to 0.9 eV too low.", "O₂ is taken as no richer than at 1000 K and 1 bar, and all else is at 0 K. With the Fermi level less than 2.83 eV below the conduction-band bottom its energy is below zero, so it would form until it had pushed the Fermi level back."]}, "run_times": {"this_property": ["Our DFT code, r²SCAN single point (24 atoms, 60 k-points): 11 s on 4 vCPUs (AMD EPYC).", "Our DFT code, HSE06 single point with band energies (24 atoms, 36 k-points, bands at 3 k-points): 42 s on 16 vCPUs (AMD EPYC).", "Our DFT code, r²SCAN single point with band energies (24 atoms, 147 k-points, bands at 4 k-points): 23 s on 4 vCPUs (Intel Xeon).", "Our DFT code, r²SCAN DFPT Γ-point phonons, permittivity and Born charges with their ground state (24 atoms, 60 k-points, further k-points of its own for the field's response): 50 s on 16 vCPUs (AMD EPYC).", "pydefect, finite-size charge corrections, 10 runs: 1 to 3 s each on 4 vCPUs (AMD EPYC), summing to 22 s.", "Its runs, timed or not, include those on the perfect crystal, and any on an element, but not those behind its hull of competing phases."]}}